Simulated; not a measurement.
{"formula": "BaMgAg2Zn", "space_group": "Imm2", "property": "orbital make-up of the electronic states", "method": {"name": "r²SCAN, with Löwdin's projections of the states", "program": "our DFT code", "known_error": "In our tests on 61 crystals, our DFT code and VASP agreed within 0.05 eV on a centre and 1 point on a share nine times in ten, but another choice of orbitals often changes a share by 10 to 60% of itself, and typically moves a centre by 0.1 eV, or by 0.3 for an early metal's d and 0.7 for a metal's p."}, "notes": ["Our DFT code projects the states on free atoms' orbitals, made orthogonal by Löwdin's method, and our own script averages over energy, so counts and shares are approximate.", "A shell's centre is the mean energy of the middle 80% of its filled states, over all its element's atoms, and its marks are the means around their 10% and 90% points. Its count includes its share of the bonds, so a formally empty shell has one too.", "In our tests against measurement (in arXiv:1505.05245 and arXiv:2007.11150), r²SCAN put the d states of Zn and Cd 1.6 to 3.2 eV too high.", "Energies are from the Fermi level, and states are counted down to −12 eV, or −17 for Ba 5p and Zn 3d. A shell may have gaps between its marks, so its centre is a mean and needn't be a level. Weight in a distant band can pull a mark far out, and the centre too.", "Densities of states are of both spins, and are converged to about 5%, except beside narrow peaks and in dips. Those at the Fermi level are averaged over about 0.1 eV, so beside a steep edge they take in its tail.", "The empty d shell of Ba is projected on for the shares, and not for the counts.", "The d shell of Ba is wide enough to take in part of the neighbours' states, so its weight at the Fermi level can be too high.", "These states are calculated without spin–orbit coupling, which would split Ba 5p."], "caution": "Some of these results are doubtful; see the notes after them.", "values": {"filled_shells": {"Ba 5p": {"electrons_per_atom": 6.0, "centre_eV": -13.88, "lower_mark_eV": -14.0, "upper_mark_eV": -13.8}, "Ag 4d": {"electrons_per_atom": 9.9, "centre_eV": -5.0, "lower_mark_eV": -5.6, "upper_mark_eV": -4.3}, "Zn 3d": {"electrons_per_atom": 10.0, "centre_eV": -7.45, "lower_mark_eV": -7.5, "upper_mark_eV": -7.4}}, "states_at_the_fermi_level_per_eV_per_atom": 0.42, "mean_states_per_eV_per_atom_in_ranges_from_the_fermi_level": {"−1.5 to 0 eV": 0.37, "−0.3 to 0 eV": 0.43, "0 to 0.3 eV": 0.46, "0 to 1.5 eV": 0.6}, "shares_at_the_fermi_level_percent": {"Ba 5d": 35, "Ag 4d": 3, "the rest": 62}, "states_at_the_fermi_level_per_eV_per_atom_of_its_element": {"Ba 5d": 0.74, "Ag 4d": 0.028, "Zn 3d": 0.005}}, "structure": {"cell": {"a": 4.373, "b": 4.523, "c": 12.462}, "sites": [["Ba", "2a", 0, 0, 0], ["Mg", "2b", 0, 0.5, 0.2515], ["Ag", "2a", 0, 0, 0.6088], ["Ag", "2b", 0, 0.5, 0.7563], ["Zn", "2a", 0, 0, 0.3848]], "relaxed_in": "r²SCAN", "starting_structure": "a calculated one from the Alexandria database"}, "ground_state": {"method": "r²SCAN", "program": "our DFT code", "energy_above_hull_meV_per_atom": 67, "magnetic_order": "none"}, "notes_on_the_results": {"notes": ["Within 1.5 eV of the Fermi level the density of states, per eV and atom and averaged over about 0.1 eV, is highest (0.70) at +0.50 eV. Within 1.5 eV of the Fermi level it is lowest (0.23) at −1.15 eV.", "The rest of the states lies in shells that aren't named, such as most elements' outer s, or in no orbital, as between the atoms. At the Fermi level it is so large that the named shells are a poor description. Most metals' empty p shells aren't projected on, so their neighbours' counts and shares take in part of that weight."]}, "run_times": {"this_property": ["Our DFT code, r²SCAN single point with density of states, 2 runs (5 atoms, 9×9×9 k-mesh, 16×16×16 k-mesh for the density of states): 29 to 33 s each on 16 vCPUs (AMD EPYC).", "Of these, the runs added for the analysis of the shells (methods run: r²SCAN) used 7.7 vCPU-minutes.", "Of these, the runs added for the analysis of the Fermi level (methods run: r²SCAN) used 8.8 vCPU-minutes.", "A calculation may also rest on runs that weren't added for it."]}}